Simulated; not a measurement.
{"formula": "NaLi2NpO4", "space_group": "Cm", "property": "refractive index and optical absorption", "method": {"name": "r²SCAN by independent particles, moved to HSE06's gap, without excitons, local fields, phonons or spin–orbit coupling", "program": "dft", "known_error": "We have no test on magnets, and in our tests on 54 other crystals with direct gaps over 1.2 eV, it missed the refractive index measured below the gap by 3% on average."}, "notes": ["Spin–orbit coupling, which is left out, splits a partly filled f shell, and may change the gap and this spectrum markedly.", "The onsets share the error of HSE06's gap. We have no test on such magnets, and in our tests on four magnetic dioxides of actinides HSE06 missed the measured gap by 0.3 eV on average.", "The remaining notes are on the crystal's structure and ground state.", "The crystal's structure is within 0.1 Å of space group Imm2.", "A partly filled 5f shell has several states in r²SCAN, and a calculation can end in one that is up to 0.1 eV per atom above the lowest, with another gap and another ranking of the magnetic orders. An order of the 5f electrons can distort a crystal far more here than it really does: in our tests it strained a cubic one by 3.5%.", "The ground state's moments on neptunium are the spins alone, without the orbital moments that spin–orbit coupling brings. The real moments on neptunium, and their order, may be quite different, or they may vanish.", "r²SCAN puts the filled 5f levels of neptunium too high and the empty ones too low, so the real gap may be much wider than r²SCAN's, as it was by 1.5 to 2 eV in our tests of three dioxides.", "With spin–orbit coupling a gap in r²SCAN is usually too narrow, so it needn't be nearer the real one than the gap without.", "r²SCAN can choose the wrong magnetic order, or give one to a crystal that really has none."], "caution": "Some of these results are doubtful; see the notes after them.", "values": {"refractive_index_at_long_wavelengths": 1.89, "electronic_permittivity": 3.59, "refractive_index_at_589_nm": 1.93, "refractive_index_at_589_nm_by_polarisation": {"along b": 1.89, "along c": 1.89, "perpendicular to the bc plane": 2.01}, "birefringence_at_long_wavelengths": 0.121, "birefringence_at_589_nm": 0.118, "abbe_number": 33, "onset_of_direct_absorption_at_1_per_μm_eV": 3.61, "onset_above_band_gap_eV": 0.48, "onset_of_direct_absorption_at_10_per_μm_eV": 5.26, "direct_absorption_at_589_nm_per_μm": 0, "efficiency_of_an_ideal_solar_cell_0.5_μm_thick_by_direct_absorption_percent": 0.8}, "structure": {"cell": {"a": 9.983, "b": 4.549, "c": 4.502, "beta": 116.36}, "sites": [["Na", "2a", 0, 0, 0], ["Li", "2a", 0.2781, 0, 0.7778], ["Li", "2a", 0.495, 0, 0.5003], ["Np", "2a", 0.7439, 0, 0.2419], ["O", "2a", 0.2611, 0, 0.2566], ["O", "2a", 0.5213, 0, 0.0132], ["O", "2a", 0.7366, 0, 0.7343], ["O", "2a", 0.9618, 0, 0.4641]], "relaxed_in": "r²SCAN", "starting_structure": "a calculated one from the Alexandria database"}, "ground_state": {"method": "r²SCAN", "program": "dft", "energy_above_hull_meV_per_atom": 40, "magnetic_order": "antiferromagnetic"}, "notes_on_the_results": {"notes": ["Every transition is moved up by 2.17 eV, which makes the least direct gap 3.42 eV, as in HSE06. The band gap in HSE06 is 3.13 eV, and without phonons nothing is absorbed between the two.", "The transition across r²SCAN's least direct gap is forbidden or nearly so: its Kane energy 2|p|²/m is under 0.01 eV. No transition at that point up to 3.0 eV higher has a mean Kane energy of 1 eV.", "Some polarisation reaches 1 per μm at 3.52 eV, and at 3.68 eV all of them do, a spread of 0.16 eV. The first polarisation lies along b and the last at 51° from a, 90° apart.", "Up to 10 eV, the mean ε₂, smoothed by 0.1 eV, has peaks of 0.26 at 4.1 eV, 0.72 at 5.3 eV and 4.3 at 8.8 eV.", "Sunlight (AM1.5G) offers 1.2 mA/cm² above the band gap of 3.13 eV, of which a film 500 nm thick on a mirror, with no reflection at its front, absorbs 0.3 by direct transitions. With only the radiative loss of a perfect absorber with that gap, a film's efficiency would be 0.8%. That is as uncertain as the absorption near the edge.", "The shift exceeds the gap that it corrects, so the strength of the absorption near the edge is uncertain. Where that absorption is strong, the index is uncertain too, even at long wavelengths. In a magnet one shift for all transitions is crude, and those within an ion's own shell, which colour many such crystals, are missing. With Np, spin–orbit coupling could lower the edge by anything from almost nothing to about 1.2 eV, and no value from this spectrum is corrected for that. If p, d or f levels of Np form a band edge, spin–orbit coupling mixes them, which can brighten a weak or forbidden transition, though not one that parity forbids, and can shrink the spread between polarisations. r²SCAN misplaces the f levels of Np, so the transitions from or to them are unreliable.", "The remaining notes are on the crystal's structure and ground state.", "The crystal's relaxation began in space group I-4m2 with 8 atoms in the primitive cell, and didn't keep that symmetry."]}, "run_times": {"this_property": ["HSE06 single point with band energies, 2 runs (16 atoms, 50 k-points, bands at 6 k-points, spin-polarised): 5.1 to 5.7 min each on 16 vCPUs (Intel Xeon).", "PBEsol+U single point, 2 runs (16 atoms, 25 k-points, spin-polarised): 18 to 32 s each on 4 vCPUs (Intel Xeon).", "PBEsol+U single point (16 atoms, 25 k-points, spin-polarised): 23 s on 16 vCPUs (Intel Xeon).", "PBEsol+U search for the lowest filling of the orbitals (16 atoms, 25 k-points, spin-polarised, light settings): 82 s on 4 vCPUs (Intel Xeon).", "r²SCAN single point with independent-particle optics, 2 runs (16 atoms, 240 k-points, spin-polarised): 95 s (1 k-point for the optics, 45 empty bands) and 8.3 min (67 empty bands, k·p interpolation between the k-points) on 16 vCPUs (Intel Xeon).", "Together these used 5.8 vCPU-hours."]}}